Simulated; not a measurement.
{"material": "Al(001) on LaOBr(001) (matlockite structure)", "family": "metal films on oxides and halides", "design": {"metal": "Al(001)", "substrate": "LaOBr(001)"}, "interface": "Al(001) on LaOBr(001) (matlockite structure)", "metal_structure": "fcc", "model": "A clean film on a clean face, at 0 K. It is strained to a common cell with at least six of its atoms to a layer, and never to a smaller one or a multiple of that, even where the two lattices match, so it usually meets the face at many different sites. The work of adhesion is the work to part them, or twice the metal's surface energy if that is less. The contact angle follows from it by the Young–Dupré equation.", "method": "r²SCAN+rVV10 with PAW, in the DFT code. The learned potential PET-MAD searched for the face's reconstruction and the film's placing, and DFT relaxed the lowest that it found, with the ceramic's lower half held and the film's outer layers rigid. There is no dipole correction. Each material's crystal, the ceramic's surface energy and the metal's were calculated once beforehand, and aren't among this design's timed runs. The crystals are from the DFT code, and a surface energy whose method isn't given above is from the DFT code.", "check_against_measurements": {"summary": "The work of adhesion was compared with published wetting, mostly read at second hand (Harding 1970, Ogino 1973, Li 1992, Gladkikh 2015, and others). Nearly all is of liquid drops, whose works were divided by 0.78, the median ratio of the liquids' measured tensions to the calculated surface energies. On 46 pairs, changes were 0.73 J/m² off, against 0.84 for predicting none, but changes of substrate alone were no better than predicting none, and Fe, Co and Ni on silica came out about 1 J/m² too low. So the least change is supported only for a change of metal. A single contact angle, fitted to all pairs, does better, at 0.60. Pairs that reacted in the laboratory were left out, though some are allowed here, such as Ti on MgO. The angle was not scored, and the height and the barrier are unchecked. Three pairs that were found later, on Y₂O₃ and BaTiO₃, were missed by 0.4 to 0.6 J/m², and leave those figures nearly as they are. Only 16 of the listed crystals were compared, so the rest are unchecked, as are films of Sb, Bi and compounds.", "properties": {"work of adhesion": {"bar": "missed, with an error in a change of 0.73 J/m² where at most 0.45 was allowed, and 73% of signs right where 80% were needed", "least_change_taken_as_resolved": "0.8 J/m²"}}, "failed": {"a work of adhesion's change between two substrates": "an error in a change of 0.68 J/m², against a bar of 0.45 and 0.60 for predicting no change"}}, "work_of_adhesion_J_per_m2": 0.25, "work_to_part_J_per_m2": 0.25, "work_to_part_before_sides_relax_J_per_m2": 0.25, "work_to_part_by_PET_MAD_J_per_m2": 0.04, "given_back_as_sides_relax_J_per_m2": {"film": 0.0, "ceramic": 0.0}, "contact_angle_degrees": 143, "metal_surface_energy_J_per_m2": 1.2, "ceramic_surface_energy_mean_of_both_faces_J_per_m2": 0.23, "first_layer_above_highest_ceramic_atom_angstrom": 3.61, "first_layer_to_nearest_ceramic_atom": {"Al–Br": {"least_angstrom": 3.66, "mean_angstrom": 3.99, "film_atoms": 9, "film_atoms_near_the_least": 4, "near_means_within_angstrom": 0.35}, "Al–La": {"least_angstrom": 5.19, "mean_angstrom": 5.43, "film_atoms": 9, "film_atoms_near_the_least": 7, "near_means_within_angstrom": 0.35}, "Al–O": {"least_angstrom": 6.39, "mean_angstrom": 6.48, "film_atoms": 9, "film_atoms_near_the_least": 9, "near_means_within_angstrom": 0.35}}, "in_the_top_angstrom_of_a_cell_of_the_bare_face": "1 Br", "area_angstrom2": 68.7, "film_principal_strains": [-0.0208, -0.0208], "angle_as_laid_between_film_shortest_in_plane_bond_and_face_shortest_repeat_degrees": 0.0, "k_mesh": [3, 3, 1], "electron_barrier_with_HSE06_edges_eV": 1.64, "ceramic_HSE06_gap_on_its_mesh_eV": 5.19, "barrier_range_over_the_middle_atoms_eV": 0.02, "barrier_definition": "The bulk's HSE06 conduction edge, lined up on the electrostatic potential at the slab's middle atoms, less the slab's r²SCAN+rVV10 Fermi level. The range is the span of those atoms' line-ups. That span is between single sites of a thin, relaxed slab, and isn't the mean's error. In 173 test designs the innermost atoms alone moved the mean by at most about 0.25 eV.", "crystals": ["LaOBr is indexed in P4/nmm, with a = 4.143 Å, c = 7.410 Å, as DFT relaxed it. It started from the Crystallography Open Database's entry 1530049, which PET-MAD relaxed first."], "structure_relaxed_by_PET_MAD": {"cell_angstrom": [[8.287, 0.0, 0.0], [0.0, 8.287, 0.0], [0.0, 0.0, 34.0]], "elements": ["Br", "Br", "Br", "Br", "La", "La", "La", "La", "O", "O", "O", "O", "O", "O", "O", "O", "La", "La", "La", "La", "Br", "Br", "Br", "Br", "Br", "Br", "Br", "Br", "La", "La", "La", "La", "O", "O", "O", "O", "O", "O", "O", "O", "La", "La", "La", "La", "Br", "Br", "Br", "Br", "Al", "Al", "Al", "Al", "Al", "Al", "Al", "Al", "Al", "Al", "Al", "Al", "Al", "Al", "Al", "Al", "Al", "Al", "Al", "Al", "Al", "Al", "Al", "Al", "Al", "Al", "Al", "Al", "Al", "Al", "Al", "Al", "Al", "Al", "Al", "Al"], "positions_angstrom": [[2.07, 8.285, 5.5], [2.07, 4.141, 5.5], [6.214, 8.285, 5.5], [6.214, 4.141, 5.5], [8.285, 2.07, 7.087], [8.285, 6.213, 7.087], [4.141, 2.07, 7.087], [4.141, 6.213, 7.087], [8.285, 8.285, 8.278], [8.285, 4.142, 8.278], [4.141, 8.285, 8.278], [4.141, 4.142, 8.278], [2.07, 2.07, 8.278], [2.07, 6.214, 8.278], [6.213, 2.07, 8.278], [6.213, 6.214, 8.278], [2.07, 8.285, 9.472], [2.07, 4.142, 9.472], [6.213, 8.285, 9.472], [6.213, 4.142, 9.472], [0.0, 2.072, 10.97], [0.0, 6.215, 10.97], [4.143, 2.072, 10.97], [4.143, 6.215, 10.97], [2.074, -0.002, 13.08], [2.074, 4.141, 13.08], [6.216, -0.002, 13.079], [6.217, 4.141, 13.079], [8.29, 2.069, 14.562], [8.29, 6.213, 14.562], [4.146, 2.07, 14.563], [4.147, 6.211, 14.563], [8.294, 8.285, 15.784], [8.294, 4.142, 15.786], [4.15, 8.285, 15.784], [4.15, 4.141, 15.789], [2.078, 2.069, 15.787], [2.079, 6.211, 15.786], [6.222, 2.069, 15.784], [6.222, 6.211, 15.783], [2.076, 8.285, 16.962], [2.076, 4.141, 16.964], [6.22, 8.285, 16.963], [6.222, 4.142, 16.964], [8.285, 2.066, 18.616], [8.289, 6.217, 18.613], [4.149, 2.058, 18.622], [4.154, 6.21, 18.617], [4.45, 4.282, 22.322], [4.461, 1.518, 22.29], [4.454, 7.049, 22.293], [1.688, 4.28, 22.317], [1.699, 1.516, 22.319], [1.692, 7.047, 22.322], [7.207, 4.277, 22.313], [7.218, 1.513, 22.306], [7.211, 7.043, 22.308], [5.832, 5.664, 24.41], [5.833, 2.9, 24.411], [5.834, 0.138, 24.41], [3.071, 5.666, 24.412], [3.072, 2.902, 24.412], [3.075, 0.141, 24.413], [0.307, 5.663, 24.41], [0.308, 2.9, 24.41], [0.309, 0.138, 24.412], [4.453, 4.291, 26.505], [4.453, 1.529, 26.505], [4.453, 7.053, 26.505], [1.691, 4.291, 26.505], [1.691, 1.529, 26.505], [1.691, 7.053, 26.505], [7.216, 4.291, 26.505], [7.216, 1.529, 26.505], [7.216, 7.053, 26.505], [5.834, 5.672, 28.5], [5.834, 2.91, 28.5], [5.834, 0.148, 28.5], [3.072, 5.672, 28.5], [3.072, 2.91, 28.5], [3.072, 0.148, 28.5], [0.31, 5.672, 28.5], [0.31, 2.91, 28.5], [0.31, 0.148, 28.5]]}, "structure_relaxed_by_DFT": {"cell_angstrom": [[8.287, 0.0, 0.0], [0.0, 8.287, 0.0], [0.0, 0.0, 34.0]], "elements": ["Br", "Br", "Br", "Br", "La", "La", "La", "La", "O", "O", "O", "O", "O", "O", "O", "O", "La", "La", "La", "La", "Br", "Br", "Br", "Br", "Br", "Br", "Br", "Br", "La", "La", "La", "La", "O", "O", "O", "O", "O", "O", "O", "O", "La", "La", "La", "La", "Br", "Br", "Br", "Br", "Al", "Al", "Al", "Al", "Al", "Al", "Al", "Al", "Al", "Al", "Al", "Al", "Al", "Al", "Al", "Al", "Al", "Al", "Al", "Al", "Al", "Al", "Al", "Al", "Al", "Al", "Al", "Al", "Al", "Al", "Al", "Al", "Al", "Al", "Al", "Al"], "positions_angstrom": [[2.07, 8.285, 5.5], [2.07, 4.141, 5.5], [6.214, 8.285, 5.5], [6.214, 4.141, 5.5], [8.285, 2.07, 7.087], [8.285, 6.213, 7.087], [4.141, 2.07, 7.087], [4.141, 6.213, 7.087], [8.285, 8.285, 8.278], [8.285, 4.142, 8.278], [4.141, 8.285, 8.278], [4.141, 4.142, 8.278], [2.07, 2.07, 8.278], [2.07, 6.214, 8.278], [6.213, 2.07, 8.278], [6.213, 6.214, 8.278], [2.07, 8.285, 9.472], [2.07, 4.142, 9.472], [6.213, 8.285, 9.472], [6.213, 4.142, 9.472], [0.0, 2.072, 10.97], [0.0, 6.215, 10.97], [4.143, 2.072, 10.97], [4.143, 6.215, 10.97], [2.072, -0.0, 13.021], [2.072, 4.143, 13.021], [6.215, -0.0, 13.02], [6.215, 4.143, 13.021], [8.287, 2.071, 14.515], [8.287, 6.214, 14.515], [4.144, 2.072, 14.516], [4.144, 6.214, 14.516], [8.287, 8.286, 15.709], [8.287, 4.143, 15.711], [4.143, 8.287, 15.71], [4.143, 4.143, 15.713], [2.072, 2.072, 15.712], [2.072, 6.214, 15.711], [6.215, 2.072, 15.71], [6.215, 6.214, 15.71], [2.072, 8.286, 16.902], [2.071, 4.143, 16.903], [6.216, 8.286, 16.901], [6.216, 4.143, 16.902], [8.285, 2.069, 18.47], [8.286, 6.217, 18.468], [4.146, 2.068, 18.475], [4.145, 6.218, 18.473], [4.454, 4.288, 22.089], [4.453, 1.525, 22.081], [4.454, 7.053, 22.083], [1.692, 4.288, 22.077], [1.692, 1.525, 22.087], [1.692, 7.053, 22.085], [7.214, 4.288, 22.082], [7.213, 1.525, 22.085], [7.213, 7.053, 22.085], [5.835, 5.67, 24.162], [5.834, 2.907, 24.162], [5.833, 0.145, 24.165], [3.072, 5.671, 24.159], [3.072, 2.908, 24.16], [3.071, 0.146, 24.163], [0.31, 5.67, 24.155], [0.31, 2.907, 24.156], [0.308, 0.145, 24.162], [4.453, 4.289, 26.356], [4.453, 1.527, 26.356], [4.453, 7.051, 26.356], [1.691, 4.289, 26.356], [1.691, 1.527, 26.356], [1.691, 7.051, 26.356], [7.215, 4.289, 26.356], [7.215, 1.527, 26.356], [7.215, 7.051, 26.356], [5.834, 5.67, 28.35], [5.834, 2.908, 28.35], [5.834, 0.146, 28.35], [3.072, 5.67, 28.35], [3.072, 2.908, 28.35], [3.072, 0.146, 28.35], [0.31, 5.67, 28.35], [0.31, 2.908, 28.35], [0.31, 0.146, 28.35]]}, "run_times": ["search of a film's placings with PET-MAD (84 atoms): 66 s on 16 vCPUs (AMD EPYC).", "r²SCAN+rVV10 relaxation of a slab, 5 runs (36 to 84 atoms): 29 to 115 s each on 16 vCPUs (AMD EPYC, Intel Xeon).", "r²SCAN+rVV10 relaxation of a joined cell (84 atoms): 203 s on 16 vCPUs (AMD EPYC).", "r²SCAN+rVV10 relaxation of a bare slab, 2 runs (48 atoms): 42 to 176 s each on 16 vCPUs (AMD EPYC).", "r²SCAN+rVV10 relaxation of a bare film in the DFT code, 2 runs (36 atoms): 47 to 50 s each on 16 vCPUs (AMD EPYC).", "r²SCAN+rVV10 single point of a crystal (6 atoms): 7 s on 16 vCPUs (AMD EPYC).", "HSE06 single point of a crystal (6 atoms): 12 s on 16 vCPUs (AMD EPYC).", "r²SCAN+rVV10 single point of a joined cell (84 atoms): 93 s on 16 vCPUs (Intel Xeon)."]}